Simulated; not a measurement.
{"formula": "Au3F8", "space_group": "P2_1/c", "property": "surface energy and band edges", "of": {"face": "(0 1 0)", "termination": "F, with F at 0.80 Å, Au at 1.75 Å and F at 2.63 Å beneath it as cut"}, "method": {"name": "r²SCAN+rVV10 on a slab", "program": "dft"}, "notes": ["The cut isn't flat, but goes round some atoms.", "The cut breaks 6.9 Au–F (2.16 Å) bonds per nm², for the two new faces together.", "The slab is bare and stoichiometric. A learned potential (PET-OMat) chose its cut and starting positions, from which r²SCAN+rVV10 relaxed it, with its middle held.", "The values leave out spin–orbit coupling.", "The remaining notes are on the crystal's structure and ground state.", "Without a U, the gap in r²SCAN+rVV10 of a compound with moments on an open d shell can be several times too narrow.", "r²SCAN+rVV10 can choose the wrong magnetic order, or give one to a crystal that really has none."], "caution": "Some of these results are doubtful; see the notes after them.", "structure": {"cell": {"a": 5.117, "b": 10.645, "c": 7.63, "beta": 132.19}, "sites": [["Au", "2a", 0, 0, 0], ["Au", "4e", 0.1346, 0.1805, 0.4523], ["F", "4e", 0.0545, 0.6553, 0.7052], ["F", "4e", 0.1832, 0.5976, 0.3599], ["F", "4e", 0.3384, 0.0223, 0.6067], ["F", "4e", 0.4178, 0.2306, 0.2468]], "relaxed_in": "r²SCAN+rVV10", "starting_structure": "a measured one from the Crystallography Open Database", "slab": {"atoms": 44, "thickness_A": 21.3, "surface_cell": {"a": 5.65, "b": 5.12, "gamma": 89.9}}}, "values": {"surface_energy_J_per_m2": null, "ionisation_energy_eV": null, "electron_affinity_eV": null}, "ground_state": {"method": "r²SCAN+rVV10", "program": "dft", "energy_above_hull_meV_per_atom": 0, "magnetic_order": "ferromagnetic", "kind_of_order_is_decided_in_this_method": false}, "notes_on_the_results": {"notes": ["More than 3.5 Å below the face, neighbouring atoms move 0.7 Å against each other as the slab relaxes, so it may no longer be a piece of this crystal. So its figures are unreliable, and none is given as a value.", "The remaining notes are on the crystal's structure and ground state.", "The magnetic order is undecided, since the lowest states are too close to rank with confidence.", "The gap depends on the order: in r²SCAN+rVV10 and on the same k-points, another state, with opposed spins and no net moment, has a gap that is 0.07 eV wider."], "on_the_method": {"known_error": "None applies, since it gives no value."}}, "run_times": {"this_property": ["The learned potential PET-OMat, first guess at the structure, which DFT may not use (22 atoms): 12 s on 4 vCPUs (AMD EPYC).", "The learned potential PET-OMat, screening and relaxations of candidate slabs, 4 runs: from 2.9 min (at most 96 atoms, 1 face) to 9.2 min (at most 96 atoms, 13 faces) on 16 vCPUs (AMD EPYC), summing to 24 min.", "r²SCAN+rVV10 relaxation in a fixed cell, 9 runs (spin-polarised, cell with vacuum): from 89 s (44 atoms, 12 k-points, 10 steps) to 5.2 min (88 atoms, 12 k-points, 9 steps) on 16 vCPUs (AMD EPYC), summing to 23 min.", "r²SCAN+rVV10 single point, 18 runs (spin-polarised): from 9 s (22 atoms, 48 k-points) to 1.9 min (88 atoms, 8 k-points, cell with vacuum) on 16 vCPUs (AMD EPYC), summing to 15 min.", "r²SCAN+rVV10 single point with band energies, 5 runs (spin-polarised): from 9 s (22 atoms, 24 k-points, bands at 1 k-point) to 4.1 min (88 atoms, 15 k-points, bands at 18 k-points, cell with vacuum) on 16 vCPUs (AMD EPYC), summing to 14 min.", "HSE06 single point with band energies (22 atoms, 24 k-points, bands at 6 k-points, spin-polarised): 75 s on 16 vCPUs (AMD EPYC).", "HSE06 single point, 4 runs (spin-polarised, cell with vacuum): from 2.8 min (44 atoms, 9 k-points) to 6.8 min (66 atoms, 6 k-points) on 16 vCPUs (AMD EPYC), summing to 20 min.", "Together these used 26 vCPU-hours.", "These runs were for 5 cuts of its faces together."]}}